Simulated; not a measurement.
{"formula": "Ni2InAl", "space_group": "P6_3/mmc", "property": "electric field gradients and quadrupole couplings", "method": {"name": "r²SCAN", "program": "our DFT code", "known_error": "In our tests on 74 crystals, 83 quadrupole couplings of various elements lay typically 10% from the measured ones, and within 25% four times in five, though small ones can be far off."}, "notes": ["The gradients are for atoms at rest. Vzz is the tensor's principal value of largest size. A coupling is the size of eQVzz/h, for the isotope's tabulated quadrupole moment Q (Stone, IAEA, INDC(NDS)-0833, 2021).", "Spin–orbit coupling is left out, which can move the gradients at and beside In. In our tests it moved some heavy elements' by next to nothing, and Bi's in Bi₂Se₃ by over half.", "The gradient at Ni is less sure than the known error says. In our repeats of gradients over 0.3 × 10²¹ V/m² that passed our other checks, our DFT code's and VASP's sizes differed by over a quarter at 17 of 48 sites of Ni and 12 of 44 of Ir, against 4% of all others."], "caution": "Some of these results are doubtful; see the notes after them.", "values": {"sites": {"Ni": {"Vzz_1e21_V_per_m2": -1.65, "asymmetry": 0.0, "isotope": "61Ni", "quadrupole_coupling_size_MHz": 6.47, "highest_NQR_line_MHz": 3.23}, "In": {"Vzz_1e21_V_per_m2": -7.16, "asymmetry": 0.0, "isotope": "115In", "quadrupole_coupling_size_MHz": 134, "highest_NQR_line_MHz": 22.3}, "Al": {"Vzz_1e21_V_per_m2": 4.61, "asymmetry": 0.0, "Vzz_axis": "along c", "isotope": "27Al", "quadrupole_coupling_size_MHz": 16.3, "highest_NQR_line_MHz": 4.9}}}, "structure": {"cell": {"a": 4.058, "c": 7.927}, "sites": [["Ni", "4f", "1/3", "2/3", 0.5821], ["In", "2c", "1/3", "2/3", 0.25], ["Al", "2a", 0, 0, 0]], "relaxed_in": "r²SCAN", "starting_structure": "a calculated one from the Alexandria database"}, "ground_state": {"method": "r²SCAN", "program": "our DFT code", "energy_above_hull_meV_per_atom": 91, "magnetic_order": "none"}, "notes_on_the_results": {"notes": ["By Löwdin's projections, Al's p orbital along the axis of Vzz holds 0.57 electrons, and the two across it 0.83 each on average. These counts move charge from anions to cations, so they compare only between sites with like neighbours, and to about 0.03 electron. In our tests such counts followed large changes of a gradient, but not always those of about 10%.", "At Ni and In, a coarser mesh of k-points may change the gradient by up to a quarter, or by 0.04 × 10²¹ V/m² where it is small."]}, "run_times": {"this_property": ["Our DFT code, r²SCAN single point with electric field gradients (8 atoms, 4,400 k-points): 18 s on 16 vCPUs (Intel Xeon).", "Our DFT code, r²SCAN single point with electric field gradients (8 atoms, 2,048 k-points): 37 s on 4 vCPUs (Intel Xeon).", "Our DFT code, r²SCAN single point (8 atoms, 1,008 k-points): 28 s on 4 vCPUs (Intel Xeon).", "Together these used 9.1 vCPU-minutes."]}}